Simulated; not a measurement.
{"formula": "CaMg6Zr", "space_group": "P-6m2", "property": "relaxed structure and formation energy", "method": {"name": "r²SCAN", "program": "dft", "known_error": "On alloys and other crystals with few anions or none in our tests, it missed measured formation enthalpies by 0.05 eV per atom and volumes by 1.5% on average. Its competing phases and elements may have used any of our builds. Put on one zero, their energies agreed within 0.13 meV per atom in nine of ten, but about one magnetic run in fifty ended in another state."}, "notes": ["A learned potential took the relaxation's first steps, and DFT finished it. No distortion of lower symmetry was looked for, except any that an order of spins or orbitals brings, so the crystal may be unstable against one.", "The hull is built from a list of measured and predicted phases of these elements, in the same method. Most of those were relaxed by a learned potential and then loosely by DFT, which in a few left the potential's cell as it was.", "In our tests the cohesive energies of 22 transition metals missed by 0.4 eV per atom on average, and a compound carries its elements' errors in proportion.", "The states at the Fermi level are averaged over about 0.1 eV.", "A label such as Mg1 counts that element's sites, in the structure's order."], "values": {"formation_energy_eV_per_atom": 0.02, "energy_above_hull_meV_per_atom": 75, "cohesive_energy_eV_per_atom": 2.23, "band_gap_eV": 0.0, "states_at_fermi_level_per_eV_per_atom": 0.71, "unenhanced_sommerfeld_coefficient_mJ_per_K2_per_mol_of_atoms": 1.67, "density_g_per_cm3": 2.41, "volume_Å3_per_atom": 23.88, "magnetic_order": "none", "dimensions_of_bonding": 3, "is_polar": false, "nearest_neighbours_Å": {"Mg–Mg": 3.14, "Mg–Zr": 3.16, "Ca–Mg": 3.24}, "neighbours": {"Ca": "12 Mg (6 at 3.24 and 6 at 3.28 Å) [anticuboctahedron]", "Mg1": "2 Zr at 3.16 Å, 8 Mg (4 at 3.18, 2 at 3.21 and 2 at 3.35 Å) and 2 Ca at 3.28 Å [anticuboctahedron]", "Mg2": "8 Mg (2 at 3.14, 4 at 3.18 and 2 at 3.42 Å), 2 Ca at 3.24 Å and 2 Zr at 3.28 Å [anticuboctahedron]", "Zr": "12 Mg (6 at 3.16 and 6 at 3.28 Å) [anticuboctahedron]"}, "lowest_mixture_of_other_formulas": [{"formula": "CaMg2", "space_group": "P6_3/mmc", "share_of_atoms": 0.375, "formation_energy_eV_per_atom": -0.131, "structure_is_from": "the Materials Project"}, {"formula": "Mg", "share_of_atoms": 0.375}, {"formula": "MgZr", "space_group": "P4/nmm", "share_of_atoms": 0.25, "formation_energy_eV_per_atom": -0.023, "structure_is_from": "OQMD"}], "energy_above_that_mixture_meV_per_atom": 75}, "structure": {"cell": {"a": 6.558, "c": 5.128}, "sites": [["Ca", "1a", 0, 0, 0], ["Mg", "3j", 0.4962, 0.5038, 0], ["Mg", "3k", 0.8262, 0.1738, 0.5], ["Zr", "1d", "1/3", "2/3", 0.5]], "relaxed_in": "r²SCAN", "before_relaxation": {"source": "a calculated one from the Alexandria database", "space_group": "P-6m2", "cell": {"a": 6.571, "c": 5.137}, "sites": [["Ca", "1a", 0, 0, 0], ["Mg", "3j", 0.4955, 0.5045, 0], ["Mg", "3k", 0.8268, 0.1732, 0.5], ["Zr", "1d", "1/3", "2/3", 0.5]]}}, "notes_on_the_results": {"notes": ["The formation energy is relative to fcc Ca, hcp Mg and ω-Zr (lower in r²SCAN than its usual form).", "Another structure of this formula, one from the Materials Project in space group P4/mmm, lies 9 meV per atom below the crystal. That structure has a formation energy of 0.011 eV per atom and 24.2 Å³ per atom, and is listed with 8 atoms in its primitive cell. On its own mesh of k-points, that structure's gap is zero in r²SCAN.", "No lower state came from starting with parallel or opposed spins. The first, coarse run had moments, which died in the relaxation."]}, "run_times": {"relaxation_and_ground_state": ["The learned potential PET-MAD, first guess at the structure, which DFT may not use (8 atoms): 14 s on 4 vCPUs (AMD EPYC).", "r²SCAN single point, 9 runs: from 8 s (8 atoms, 189 k-points, light settings) to 59 s (8 atoms, 640 k-points) on 4 vCPUs (Intel Xeon), summing to 3.6 min.", "r²SCAN single point, 2 runs (16 atoms, spin-polarised, light settings): 24 s (144 k-points) and 33 s (126 k-points) on 16 vCPUs (Intel Xeon).", "r²SCAN relaxation, 2 runs (8 atoms, 252 k-points, spin-polarised, 4 steps): 17 to 21 s each on 16 vCPUs (Intel Xeon).", "r²SCAN single point with band energies (8 atoms, 288 k-points, bands at 116 k-points): 38 s on 4 vCPUs (Intel Xeon).", "Together these used 43 vCPU-minutes."]}}